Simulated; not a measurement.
{"formula": "BaMgAu4In2", "space_group": "R-3m", "property": "optical response and colour of a metal", "method": {"name": "r²SCAN", "program": "dft", "known_error": "In our tests on 21 metals, its reflectance near 633 nm missed the measured one by 4 percentage points in the median, but by 19 to 28 in copper, TiN and AuAl₂, and in an earlier test by 38 in VN."}, "notes": ["The spectrum is that of independent particles, without local fields or spin–orbit coupling. The free electrons' damping isn't calculated, but taken as 0.1 eV. The transitions between bands are smeared by 0.1 eV, and their lifetimes, which would smooth peaks and dips, are left out.", "A reflectance is a flat surface's at normal incidence, and the colour is that of its mirror reflection in daylight. They and ε are means over polarisations. The film is free-standing and has that mean ε, and the sunlight is AM1.5G. The sphere is far smaller than the wavelength, and a value for a range is a mean over photon energy. The dip is the lowest clear local minimum from 390 to 750 nm, and its place is only rough.", "r²SCAN puts the filled d bands of Au too high, so any transitions from them begin too low, in a true metal by some tenths of an eV.", "The lowest plasmon is taken as the first energy at which ε₁ rises through zero with an ε₂ under 2, or under 5 if that zero is sharp. The strongest peak of energy loss can lie far higher. Over 8 eV ε₁ often grazes zero, so the plasmon can be many eV wide, and another zero could have counted. Its energy hasn't been tested against measurement."], "values": {"unscreened_plasma_energy_of_free_electrons_eV": 5.45, "least_unscreened_plasma_energy_over_polarisations_eV": 2.71, "polarisation_of_plasmon_and_onset": "across c", "lowest_plasmon_eV": 9.71, "interband_onset_eV": null, "reflectance_percent": {"450 nm": 71, "550 nm": 66, "633 nm": 65, "650 nm": 66}, "permittivity_at_633_nm": {"ε1": -5.5, "ε2": 23}, "dip_in_reflectance": {"wavelength_nm": 590, "reflectance_percent": 64}, "interband_ε2": {"0.5 eV": 53, "0.75 eV": 33, "1 eV": 32, "1.25 eV": 28, "1.5 eV": 22, "2 eV": 22, "3 eV": 7.3, "5 eV": 4.0}, "plasmonic_quality_−ε1/ε2_at_633_nm": 0.24, "colour_CIELAB": {"L*": 85, "a*": -1, "b*": -3, "C*": 4}, "sunlight_absorbed_by_an_opaque_piece_percent": 30, "daylight_through_a_10_nm_film_percent": 19, "width_of_hyperbolic_range_eV": 0.0, "absorption_of_a_small_sphere_in_water_um2_per_um3": {"400 to 700 nm": 16, "700 to 1350 nm": 3.5}, "mean_interband_ε2_from_800_to_2500_nm": 32}, "structure": {"cell": {"a": 4.687, "c": 29.342}, "sites": [["Ba", "3a", 0, 0, 0], ["Mg", "3b", 0, 0, 0.5], ["Au", "6c", 0, 0, 0.1407], ["Au", "6c", 0, 0, 0.4043], ["In", "6c", 0, 0, 0.2393]], "relaxed_in": "r²SCAN", "starting_structure": "a calculated one from the Alexandria database"}, "ground_state": {"method": "r²SCAN", "program": "dft", "energy_above_hull_meV_per_atom": 61, "magnetic_order": "none"}, "notes_on_the_results": {"notes": ["The free electrons' plasma energy is 5.45 eV (6.4 across c and 2.7 along c). The plasmon is given for light polarised across c, where the crystal conducts best. That polarisation's ε₁ first rises through zero at 8.01 eV, but with an ε₂ of 2.1 that is too damped to count as a plasmon. With such a loss a zero counts only if its width is under a fifth of its energy, and this one's width is 4.11 eV. The lowest zero that is sharp, or has little loss, is the plasmon at 9.71 eV.", "For light polarised across c, the ε₂ of the transitions between bands is already over 1 at 0.3 eV, the lowest energy that is looked at, so no onset is given. A clear window, in which it stays under 1 just above the plasmon, is looked for only where the plasmon lies under 5 eV.", "At 633 nm, by axis, ε is −11 + 14i across c and 4.4 + 40i along c. Depending on the polarisation, it reflects 67% across c and 63% along c, a contrast of 4 points.", "Between 0.5 and 5 eV, a small sphere of it in water absorbs with its most prominent peak at 3.89 eV, where its cross-section for each volume is 104 μm² per μm³ and ε is −3.0 + 3.4i for the polarisation that absorbs most. The sphere's plasmon needs ε₁ near −3.5 and a small ε₂.", "From 0.46 eV to 2.00 eV, ε₁ is negative for one polarisation and positive for another, and that is the widest of several such stretches. But to count as hyperbolic it has to be larger in size than ε₂ in both, and no such range is 0.05 eV wide. Within that stretch it comes nearest at 0.80 eV, where ε is −63 + 44i across c and 22 + 24i along c."]}, "run_times": {"this_property": ["r²SCAN single point with independent-particle optics (8 atoms, 392 k-points, 121 bands, k·p interpolation between the k-points): 81 s on 4 vCPUs (AMD EPYC)."]}}